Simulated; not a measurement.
{"formula": "Ca2Ir3AlSi4", "space_group": "P-4m2", "property": "Mössbauer parameters", "of": {"nucleus": "193Ir"}, "method": {"name": "r²SCAN", "program": "dft", "known_error": "These runs use's own PAW data, which differ from the ground state's."}, "notes": ["Spin–orbit coupling is left out, which can move the gradients at and beside Ir. In our tests it moved some heavy elements' by next to nothing, and Bi's in Bi₂Se₃ by over half."], "structure": {"cell": {"a": 4.032, "c": 10.437}, "sites": [["Ca", "2g", 0, 0.5, 0.2537], ["Ir", "1a", 0, 0, 0], ["Ir", "2g", 0, 0.5, 0.6248], ["Al", "1b", 0.5, 0.5, 0], ["Si", "1c", 0.5, 0.5, 0.5], ["Si", "1d", 0, 0, 0.5], ["Si", "2g", 0, 0.5, 0.8575]], "relaxed_in": "r²SCAN", "starting_structure": "a calculated one from the Alexandria database"}, "values": {"sites": {"Ir1": {"isomer_shift_mm_per_s": 0.18, "quadrupole_splitting_mm_per_s": -1.23, "Vzz_1e21_V_per_m2": -7.96, "asymmetry": 0, "Vzz_axis": "along c"}, "Ir2": {"isomer_shift_mm_per_s": 1.45, "quadrupole_splitting_mm_per_s": -2.33, "Vzz_1e21_V_per_m2": -14.7, "asymmetry": 0.41, "Vzz_axis": "along c (towards a neighbouring Si)"}}, "mean_isomer_shift_mm_per_s": 1.03}, "ground_state": {"method": "r²SCAN", "program": "dft", "energy_above_hull_meV_per_atom": 79, "magnetic_order": "none"}, "notes_on_the_results": {"notes": ["The parameters are for atoms at rest. Velocities are for the γ ray of 73 keV. The splitting has the sign of eQVzz, for the ground level's tabulated quadrupole moment Q of +751 mb (Stone, IAEA, INDC(NDS)-0833, 2021). A site's number counts its element's sites in the structure's order.", "By Löwdin's projections in the DFT code, Ir1's d orbitals hold 8.13 electrons, and dxy + dx²−y² − (dxz + dyz)/2 − dz² is 0.00, with z along the axis of Vzz; Ir2's d orbitals hold 8.19 electrons, and dxy + dx²−y² − (dxz + dyz)/2 − dz² is +0.03, with z along the axis of Vzz. These counts move charge from anions to cations, so they compare only between sites with like neighbours, and to about 0.03 electron. A positive imbalance makes Vzz more positive, but uneven p orbitals, which aren't counted, often outweigh it.", "The isomer shift is against Ir metal, from the density at the nucleus by a straight line that is fitted to the measured shifts of 7 sites. So few sites make the known error itself unsure, and five of them are complex ions, which we calculated in salts of our own choice."]}, "run_times": {"this_property": ["r²SCAN single point with electric field gradients (10 atoms, 2,312 k-points): 73 s on 4 vCPUs (Intel Xeon).", "r²SCAN single point with electric field gradients on a coarser k-mesh as a check (10 atoms, 1,152 k-points): 53 s on 4 vCPUs (Intel Xeon).", "r²SCAN single point (10 atoms, 576 k-points): 32 s on 4 vCPUs (AMD EPYC).", "Together these used 11 vCPU-minutes."]}}